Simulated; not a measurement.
{"formula": "La2MnAl3", "space_group": "P6_3/mmc", "property": "altermagnetism and spin splitting", "method": {"name": "r²SCAN", "program": "dft", "known_error": "Its classing of a given order agreed with a second analysis for all 137 antiferromagnets in our tests, so it is as sure as the calculated order and structure."}, "notes": ["The remaining notes are on the crystal's structure and ground state.", "r²SCAN can give a metal moments that are too large, or that the real one lacks, and can choose the wrong order."], "values": {"is_altermagnet": false, "largest_spin_moment_within_a_sphere_μB": 3.94, "best_other_order_less_best_altermagnet_meV_per_magnetic_atom": -115}, "structure": {"cell": {"a": 5.862, "c": 9.026}, "sites": [["La", "4f", "1/3", "2/3", 0.0702], ["Mn", "2a", 0, 0, 0], ["Al", "6h", 0.8354, 0.6708, 0.25]], "relaxed_in": "r²SCAN", "starting_structure": "a calculated one from the Alexandria database"}, "ground_state": {"method": "r²SCAN", "program": "dft", "energy_above_hull_meV_per_atom": 0, "magnetic_order": "antiferromagnetic"}, "notes_on_the_results": {"notes": ["In the calculated order, spins are parallel out to 4.51 Å, and opposed in 2/3 of the Mn–Mn pairs at 5.86 Å and in 2/3 at 7.40 Å. The real crystal's pattern can be another.", "It isn't an altermagnet, since a translation takes one spin's atoms to the other's, which makes the two spins' bands the same at every k-point. Of the orders that were searched, the best altermagnet lies 115 meV per Mn higher. That compares the best order of each sort on the structure and k-points of the search's rougher runs, and so leaves out what each gains by relaxing."]}}